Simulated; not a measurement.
{"formula": "Ag3CuF6", "space_group": "P2_1/c", "property": "dielectric response", "method": {"name": "r²SCAN finite displacements for the vibrations and the Born charges, by forces and Berry phases, and HSE06 perturbation theory for the electronic permittivity, at 0 K, in its magnetic order and averaged over that order's domains", "program": "dft", "known_error": "In our tests of this method on magnetic insulators in which HSE06 gave a value, most of them with a U, the electronic permittivity was typically 5% from the measured one (12 crystals, whose mean errors reached 10%), and the static one typically 7% (15, many measured at room temperature, whose mean errors reached 21%)."}, "notes": ["Perturbation theory here doesn't take r²SCAN with spin, so the electronic permittivity is HSE06's, on the same structure.", "The indices and the reflectance, at normal incidence, hold well below the gap and above the vibrations, and the polarisability is by Clausius and Mossotti's relation. A single permittivity is a mean over directions, and the single index and the reflectance follow from the mean electronic permittivity. The principal indices are listed lowest first, and the birefringence is their spread.", "Tensors have x along a and y in the plane of a and b, and a Born tensor is that of the atom at its site's listed position, with a row for each direction of the field. An element's sites are numbered in the structure's order.", "The listed frequencies are harmonic, at Γ and transverse, with each degenerate set given once. Stability away from Γ wasn't calculated.", "The remaining notes are on the crystal's structure and ground state.", "r²SCAN can choose the wrong magnetic order, or give one to a crystal that really has none."], "caution": "Some of these results are doubtful; see the notes after them.", "values": {"static_permittivity": 10.2, "electronic_permittivity": 5.2, "ionic_permittivity": 4.99, "refractive_index": 2.28, "principal_refractive_indices": [2.194, 2.282, 2.361], "birefringence": 0.167, "reflectance_below_the_gap": 0.152, "electronic_polarisability_Å3_per_formula_unit": 18.7, "static_permittivity_tensor": [[9.88, 0, 0.23], [0, 9.48, 0], [0.23, 0, 11.2]], "electronic_permittivity_tensor": [[5.19, 0, 0.09], [0, 5.57, 0], [0.09, 0, 4.83]], "born_charges_e": [{"site": "Ag1", "mean": 1.05, "tensor": [[1.1, -0.61, 0.66], [0.29, 0.87, 0.3], [-0.65, -0.28, 1.18]]}, {"site": "Ag2", "mean": 1.37, "tensor": [[1.43, 0.08, 0.02], [-0.11, 1.35, 0.14], [0.09, 0.16, 1.32]]}, {"site": "Cu", "mean": 2.45, "tensor": [[2.51, 0.46, 0.72], [-0.35, 2.42, -0.51], [-0.47, -0.44, 2.4]]}, {"site": "F1", "mean": -1.04, "tensor": [[-1.56, 0.03, -0.45], [0.68, -0.74, 0.67], [-0.05, 0.02, -0.83]]}, {"site": "F2", "mean": -1.03, "tensor": [[-0.89, -0.51, -0.44], [-0.37, -1.48, -0.3], [-0.29, -0.16, -0.72]]}, {"site": "F3", "mean": -1.04, "tensor": [[-0.79, -0.01, 0.18], [0.01, -0.77, 0.23], [0.82, 0.47, -1.55]]}], "infrared_active_frequencies_cm-1": [33, 57, 57, 73, 73, 78, 80, 86, 96, 127, 138, 143, 146, 159, 164, 181, 183, 187, 204, 219, 235, 259, 260, 271, 274, 276, 282, 437, 438, 445, 449, 452, 456], "permittivity_that_each_adds": [0.09, 0.46, 0.06, 0.04, 0.16, 0.02, 0.45, 0.3, 0.01, 0.75, 0.18, 0.05, 0.69, 0.09, 0.29, 0.01, 0.07, 0.0, 0.08, 0.0, 0.02, 0.05, 0.11, 0.07, 0.04, 0.15, 0.01, 0.1, 0.26, 0.22, 0.0, 0.15, 0.01], "other_optical_frequencies_cm-1": [43, 44, 69, 71, 77, 88, 91, 97, 107, 108, 134, 164, 221, 230, 238, 245, 250, 270, 300, 306, 312, 327, 393, 407], "highest_polar_longitudinal_frequency_cm-1": 484}, "structure": {"cell": {"a": 5.666, "b": 5.894, "c": 9.676, "beta": 123.96}, "sites": [["Ag", "2a", 0, 0, 0], ["Ag", "4e", 0.2226, 0.0597, 0.7472], ["Cu", "2d", 0.5, 0, 0.5], ["F", "4e", 0.1752, 0.1744, 0.4522], ["F", "4e", 0.2715, 0.7294, 0.4334], ["F", "4e", 0.3903, 0.0477, 0.2754]], "relaxed_in": "r²SCAN", "starting_structure": "a calculated one from the Open Quantum Materials Database"}, "ground_state": {"method": "r²SCAN", "program": "dft", "energy_above_hull_meV_per_atom": 0, "magnetic_order": "antiferromagnetic"}, "notes_on_the_results": {"notes": ["Of the 4.99 that the ions add to the mean permittivity, 0.75 comes from the vibration at 127 cm⁻¹ (kinetic energy 49% Ag and 43% F), 0.69 from that at 146 cm⁻¹ (56% F, 31% Ag and 13% Cu) and 0.46 from that at 57 cm⁻¹ (51% Ag, 28% F and 21% Cu). The polar vibrations' mean frequency, weighted by what each adds and taken over inverse squares, is 106 cm⁻¹. That leaves out those under 57 cm⁻¹, which together add only 0.09.", "The lowest optical vibration's kinetic energy is 64% Ag, 22% F and 14% Cu, and the highest one's 68% F and 32% Cu.", "Where the gap without exact exchange is narrow or closed, as it is here, HSE06's electronic permittivity can be far off.", "The structure's symmetry forbids piezoelectricity.", "A comparison in PBEsol, with a U of 7 eV on Cu, on the crystal relaxed again, gave no result. In PBEsol+U the crystal has no gap, so it screens a steady field completely. That relaxation, and any run in PBEsol with phonons or Berry phases, count in this record's times, but not in its values.", "The remaining notes are on the crystal's structure and ground state.", "Without a U, the gap in r²SCAN of a compound with moments on an open d shell can be several times too narrow."]}, "run_times": {"this_property": ["r²SCAN finite-difference Γ-point phonons with their ground state (40 atoms, 84 k-points, spin-polarised): 2.1 h on 16 vCPUs (Intel Xeon).", "r²SCAN single point with Berry-phase polarisation, 61 runs (40 atoms, 140 k-points, spin-polarised): 97 s to 9.4 min each on 16 vCPUs, summing to 6.4 h.", "HSE06 single point (40 atoms, 16 k-points, spin-polarised): 3.1 min on 16 vCPUs (Intel Xeon).", "HSE06 DFPT permittivity and Born charges with their ground state (40 atoms, 16 k-points, further k-points of its own for the field's response, spin-polarised): 64 min on 32 vCPUs (Intel Xeon).", "PBEsol+U single point, 2 runs (40 atoms, 16 k-points, spin-polarised): 60 to 62 s each on 4 vCPUs (Intel Xeon).", "PBEsol+U single point (40 atoms, 168 k-points, spin-polarised): 4.3 min on 16 vCPUs (Intel Xeon).", "PBEsol+U search for the lowest filling of the orbitals (40 atoms, 6 k-points, spin-polarised, light settings): 6.2 min on 16 vCPUs (Intel Xeon).", "PBEsol+U relaxation, 2 runs (40 atoms, 84 k-points, spin-polarised): 90 s (2 steps) and 5.0 min (15 steps) on 16 vCPUs (Intel Xeon).", "PBEsol+U single point with band energies (40 atoms, 168 k-points, bands at 150 k-points, spin-polarised): 7.5 min on 16 vCPUs (Intel Xeon).", "Together these used 176 vCPU-hours."]}}